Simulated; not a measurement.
{"formula": "Ni3P", "space_group": "I-4", "property": "the elastic constants, and the bulk, shear and Young's moduli", "method": {"name": "small strains, starting from the crystal as relaxed in r²SCAN+D4", "program": "our DFT code", "run_in": "r²SCAN+D4", "as_run": ["Our DFT code strained the relaxed crystal, in r²SCAN+D4."], "in_general": "The cell is strained slightly along each independent direction, its atoms are relaxed, and the elastic constants are read from the stresses, in the ground state's own method and magnetic order. The moduli are Hill's means for a dense polycrystal at 0 K. They say how a perfect crystal gives at first, and nothing of when it yields or breaks. Our DFT code, VASP or ABINIT gives the forces and stresses, and our own scripts fit the constants to them. Outside our DFT code they also relax the atoms, and they correct VASP's stress for its cutoff."}, "notes": ["Our DFT code strained the relaxed crystal, in r²SCAN+D4."], "values": {"bulk_modulus_in_GPa": 225, "shear_modulus_in_GPa": 66, "Young's_modulus_in_GPa": 180}, "structure": {"cell": {"a": 8.838, "c": 4.315}, "sites": [["Ni", "8g", 0.0328, 0.1344, 0.2265], ["Ni", "8g", 0.0767, 0.6118, 0.0086], ["Ni", "8g", 0.1677, 0.7204, 0.4947], ["P", "8g", 0.0486, 0.2149, 0.7307]], "relaxed_in": "r²SCAN+D4", "starting_structure": "a measured one from the Crystallography Open Database"}, "notes_on_the_results": {"notes": ["Elastic constants in GPa (atoms relaxed under strains of about 2%, x along a and y in the plane of a and b): C₁₁ = 292, C₁₂ = 197, C₁₃ = 185, C₃₃ = 306, C₄₄ = 71.4, C₆₆ = 84.4, C₁₆ = −2.9.", "A polycrystal, by Hill's mean: bulk modulus 225 GPa, shear modulus 65.7 GPa, Young's modulus 180 GPa, Poisson's ratio 0.37.", "A scan of these strained cells with the program dftd4 found no sharp step in D4."]}, "run_times": {"this_calculation": ["Our DFT code, r²SCAN+D4 relaxation in a fixed cell for the elastic constants, 5 runs (16 atoms, 14×14×14 k-mesh): from 3.4 min (3 steps) to 52 min (5 steps) on 16 vCPUs, summing to 2.1 h.", "dftd4, D4 dispersion coefficients under strain (16 atoms): 1 s on 4 vCPUs (AMD EPYC).", "Together these used 34 vCPU-hours."]}}